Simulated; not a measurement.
{"formula": "Re2O5(SO4)2", "space_group": "Pba2", "property": "dielectric response", "method": {"name": "r²SCAN perturbation theory for the field, and r²SCAN+rVV10 finite displacements for the vibrations, at 0 K", "program": "dft", "known_error": "In our tests against measurements, in r²SCAN, electronic permittivities under 5, in transition metals' compounds, were typically 10% off (4 crystals), and static ones under 20 were 4% off (85, mostly measured at room temperature)."}, "notes": ["The indices and the reflectance, at normal incidence, hold well below the gap and above the vibrations, and the polarisability is by Clausius and Mossotti's relation. A single permittivity is a mean over directions, and the single index and the reflectance follow from the mean electronic permittivity. The principal indices are listed lowest first, and the birefringence is their spread.", "Tensors have x along a and y in the plane of a and b, and a Born tensor is that of the atom at its site's listed position, with a row for each direction of the field. An element's sites are numbered in the structure's order.", "The listed frequencies are harmonic, at Γ and transverse, with each degenerate set given once. Stability away from Γ wasn't calculated.", "The static permittivity is for a cell that keeps its shape, so it leaves out any part from a piezoelectric strain.", "The values leave out spin–orbit coupling.", "The remaining notes are on the crystal's structure and ground state.", "The gap in r²SCAN+rVV10 is typically 20 to 30% too narrow, by our tests.", "With spin–orbit coupling a gap in r²SCAN+rVV10 is usually too narrow, so it needn't be nearer the real one than the gap without."], "values": {"static_permittivity": 8.63, "electronic_permittivity": 3.21, "ionic_permittivity": 5.42, "refractive_index": 1.79, "principal_refractive_indices": [1.685, 1.81, 1.874], "birefringence": 0.189, "reflectance_below_the_gap": 0.08, "electronic_polarisability_Å3_per_formula_unit": 23.9, "static_permittivity_tensor": [[11.1, 0, 0], [0, 11.1, 0], [0, 0, 3.7]], "electronic_permittivity_tensor": [[3.27, 0, 0], [0, 3.51, 0], [0, 0, 2.84]], "born_charges_e": [{"site": "Re", "mean": 5.33, "tensor": [[6.33, 0.9, 0.56], [1.78, 6.15, 1.26], [0.58, 0.17, 3.51]]}, {"site": "S", "mean": 4.07, "tensor": [[3.4, -2.26, -0.63], [-0.22, 4.85, 0.3], [0.34, 0.17, 3.97]]}, {"site": "O1", "mean": -2.22, "tensor": [[-3.7, -2.19, 0], [-2.8, -2.43, 0], [0, 0, -0.54]]}, {"site": "O2", "mean": -1.65, "tensor": [[-2.52, 0.67, 0.67], [0.66, -1.2, -0.41], [0.58, -0.17, -1.25]]}, {"site": "O3", "mean": -0.81, "tensor": [[-0.69, 0.1, -0.1], [0.37, -1.4, 0.19], [-0.29, 0.36, -0.34]]}, {"site": "O4", "mean": -2.05, "tensor": [[-1.79, 1.66, 1.48], [1.39, -2.77, -1.82], [0.67, -0.92, -1.58]]}, {"site": "O5", "mean": -1.19, "tensor": [[-0.78, 0.44, -0.04], [0.15, -0.94, 0.03], [-0.27, 0.08, -1.86]]}, {"site": "O6", "mean": -0.9, "tensor": [[-1.13, -0.29, -0.48], [-0.13, -0.67, -0.41], [-0.5, -0.4, -0.89]]}, {"site": "O7", "mean": -1.69, "tensor": [[-0.98, 0.53, -0.13], [-0.32, -2.81, 1.17], [0.06, 0.72, -1.29]]}], "infrared_active_frequencies_cm-1": [37, 45, 53, 68, 74, 114, 117, 152, 153, 160, 165, 174, 176, 177, 188, 189, 202, 212, 220, 223, 228, 232, 236, 243, 253, 254, 260, 266, 267, 283, 323, 341, 354, 376, 380, 400, 401, 401, 419, 441, 444, 456, 461, 471, 479, 568, 569, 576, 620, 622, 627, 643, 644, 645, 756, 766, 835, 891, 902, 1000, 1011, 1017, 1022, 1025, 1031, 1035, 1044, 1061, 1071, 1128, 1144, 1361, 1363, 1365], "permittivity_that_each_adds": [0.0, 0.0, 0.12, 0.22, 0.0, 0.01, 0.0, 0.18, 0.65, 0.01, 1.09, 0.22, 0.0, 0.03, 0.0, 0.18, 0.03, 0.6, 0.03, 0.01, 0.0, 0.0, 0.01, 0.01, 0.23, 0.0, 0.01, 0.05, 0.36, 0.0, 0.03, 0.01, 0.02, 0.01, 0.01, 0.0, 0.0, 0.01, 0.04, 0.01, 0.0, 0.0, 0.03, 0.05, 0.02, 0.03, 0.03, 0.02, 0.04, 0.01, 0.01, 0.01, 0.01, 0.0, 0.4, 0.26, 0.04, 0.04, 0.01, 0.0, 0.06, 0.03, 0.04, 0.0, 0.0, 0.01, 0.0, 0.0, 0.0, 0.03, 0.0, 0.0, 0.0, 0.05], "other_optical_frequencies_cm-1": [73, 96, 138, 167, 198, 201, 213, 230, 255, 265, 307, 339, 396, 426, 465, 479, 573, 625, 658, 919, 1004, 1027, 1085, 1090, 1364], "highest_polar_longitudinal_frequency_cm-1": 1405}, "structure": {"cell": {"a": 8.336, "b": 9.63, "c": 5.871}, "sites": [["Re", "4c", 0.1794, 0.1073, 0], ["S", "4c", 0.1358, 0.8244, 0.3337], ["O", "2a", 0, 0, 0.9217], ["O", "4c", 0.0375, 0.1463, 0.3068], ["O", "4c", 0.1101, 0.258, 0.8959], ["O", "4c", 0.159, 0.6868, 0.1973], ["O", "4c", 0.1808, 0.8062, 0.5639], ["O", "4c", 0.1929, 0.5506, 0.7995], ["O", "4c", 0.2328, 0.9294, 0.2096]], "relaxed_in": "r²SCAN+rVV10", "starting_structure": "a measured one from the Crystallography Open Database"}, "ground_state": {"method": "r²SCAN+rVV10", "program": "dft", "energy_above_hull_meV_per_atom": 0, "magnetic_order": "none"}, "notes_on_the_results": {"notes": ["Light that passes straight through the layers has indices of 1.810 and 1.874, which differ by 0.064.", "For a field straight across the layers the static permittivity is 3.70. Of the 5.42 that the ions add to the mean permittivity, 1.09 comes from the vibration at 165 cm⁻¹ (kinetic energy 63% O and 29% Re), 0.65 from that at 153 cm⁻¹ (76% O and 17% Re) and 0.60 from that at 212 cm⁻¹ (72% O, 17% Re and 12% S). The lowest vibration that adds 0.1 or more is at 53 cm⁻¹ (52% Re and 39% O), and adds 0.12. The polar vibrations' mean frequency, weighted by what each adds and taken over inverse squares, is 161 cm⁻¹.", "The lowest optical vibration's kinetic energy is 49% Re and 43% O, and the highest one's 59% O and 41% S."]}, "run_times": {"this_property": ["r²SCAN+rVV10 finite-difference Γ-point phonons with their ground state (34 atoms, 36 k-points): 3.6 min on 16 vCPUs (AMD EPYC).", "r²SCAN DFPT permittivity and Born charges with their ground state (34 atoms, 36 k-points, further k-points of its own for the field's response): 39 s on 16 vCPUs (Intel Xeon).", "Together these used 68 vCPU-minutes."]}}